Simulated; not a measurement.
{"material": "amorphous Be₀.₇Hf₀.₃O₁.₃ on 4H-SiC", "family": "amorphous insulators on GaN and silicon carbide", "design": {"channel": "4H-SiC", "host": "Be", "guest": "Hf", "share": 0.3, "nitrogen": 0}, "what": "one cell of amorphous Be₀.₇Hf₀.₃O₁.₃", "formula": "Be38Hf16O70", "method": "Quenched from the melt with the learned potential PET-MAD, which also gave the vibrations, and relaxed with its cell in r²SCAN (our DFT code). The gap with vibrations is from one snapshot, so its difference from the gap at rest is noisy. A gap is at Γ. It passes over one filled level for every 20 anions, and up to as many empty ones that are spread over fewer than ten atoms. The optical permittivity is from r²SCAN in VASP.", "check_against_measurements": {"summary": "Barriers for holes were compared with 18 photoemission values from three groups, mostly of simple oxides on GaN. A change of insulator within one group's values was 0.63 eV off, against 1.03 eV for predicting no change, but among the metal oxides alone it was hardly better than predicting no change. Barriers for electrons failed the same check (1.6 eV off, no better than no change), and oxynitrides, the interface's own dipole and the other properties are unchecked.", "properties": {"barrier for holes": {"bar": "missed, with an error in a change of 0.63 eV, where 0.5 was allowed and predicting no change gives 1.03", "least_change_taken_as_resolved": "0.65 eV"}}, "failed": {"barrier for electrons": "an error in a change of 1.63 eV, against a bar of 0.50 and 1.60 for predicting no change"}}, "known_limit": "Against 12 measured cases on GaN and SiC, ten of this method's conduction edges were within about 0.8 eV, as often high as low. MgO's was about 3 eV too low, and that of an oxide of Al and Ti 1.5 eV too high. So a change in the barrier for electrons between insulators was no better than predicting none.", "caveats": ["By our own rule, a cell is partly crystallised if its cations' strongest Bragg peak is over half a perfect crystal's. Glassy ones have 0.15 to 0.4 of it, and some lie between.", "The hybrid's gaps of these glasses can miss those of real films by about 2 eV either way. Silica's is 9.9 eV against a measured 8.9 (Afanas'ev and Stesmans, 2000), and MgO's barriers on GaN are 2.3 eV for holes and 0.1 for electrons, against a measured 1.2 and 2.8 (Supardan and colleagues, 2019)."], "quench_ps": 14.7, "partly_crystallised": false, "density_g_cm3": 5.41, "optical_permittivity_zz": 3.236, "gap_ev": {"r2scan": 4.815, "hse06": 5.948, "dielectric_dependent_pbe0": 7.283, "dielectric_dependent_pbe0_with_vibrations": 7.225}, "cations": {"Be": {"anions_around": 3.579, "median_bond_angstrom": 1.608}, "Hf": {"anions_around": 6.375, "median_bond_angstrom": 2.099}}, "largest_force_left_ev_angstrom": 0.035, "structure_from_learned_potential": {"lattice_angstrom": [[11.003, 0.0, 0.0], [0.0, 11.003, 0.0], [0.0, 0.0, 11.003]], "sites_fractional": [["O", 0.6494, 0.5824, 0.987], ["O", 0.6478, 0.2559, 0.1769], ["O", 0.1226, 0.3144, 0.8047], ["O", 0.058, 0.3669, 0.032], ["Be", 0.5925, 0.1278, 0.7535], ["O", 0.7625, 0.054, 0.0489], ["Be", 0.9487, 0.805, 0.0314], ["O", 0.7078, 0.9953, 0.5362], ["Be", 0.3607, 0.7767, 0.9448], ["O", 0.4524, 0.4915, 0.7876], ["O", 0.1496, 0.6564, 0.2661], ["O", 0.8033, 0.9262, 0.2824], ["Be", 0.9447, 0.6296, 0.4252], ["O", 0.3252, 0.083, 0.6251], ["Be", 0.4412, 0.3664, 0.8406], ["O", 0.446, 0.1254, 0.0329], ["Be", 0.9371, 0.2904, 0.0358], ["Be", 0.4232, 0.2698, 0.0299], ["Be", 0.0219, 0.2116, 0.8194], ["Be", 0.4073, 0.1913, 0.6596], ["Hf", 0.5323, 0.6422, 0.8367], ["Hf", 0.6609, 0.4125, 0.0624], ["Be", 0.8922, 0.0485, 0.9815], ["Be", 0.5353, 0.3858, 0.5044], ["O", 0.3737, 0.0522, 0.2563], ["Be", 0.8309, 0.7893, 0.2278], ["Hf", 0.342, 0.012, 0.4558], ["O", 0.2307, 0.5345, 0.0911], ["Be", 0.0218, 0.221, 0.2633], ["O", 0.8011, 0.346, 0.9793], ["O", 0.2446, 0.0926, 0.8622], ["Be", 0.6909, 0.3464, 0.3008], ["O", 0.9828, 0.9429, 0.99], ["O", 0.869, 0.1943, 0.5628], ["Hf", 0.6466, 0.7494, 0.0819], ["O", 0.3647, 0.2036, 0.4211], ["Be", 0.3141, 0.0535, 0.9888], ["Be", 0.254, 0.2382, 0.8538], ["O", 0.1676, 0.907, 0.7396], ["O", 0.6132, 0.7437, 0.4843], ["O", 0.8085, 0.5903, 0.4523], ["O", 0.1065, 0.6738, 0.6683], ["Be", 0.9106, 0.2381, 0.4243], ["Be", 0.787, 0.2233, 0.9089], ["O", 0.3711, 0.9204, 0.9629], ["O", 0.684, 0.151, 0.853], ["O", 0.9128, 0.6611, 0.2733], ["O", 0.8201, 0.7911, 0.0822], ["O", 0.3538, 0.2844, 0.7533], ["O", 0.0003, 0.763, 0.4697], ["O", 0.1781, 0.32, 0.5465], ["Be", 0.2061, 0.3585, 0.6804], ["Hf", 0.662, 0.8956, 0.3938], ["O", 0.4331, 0.8865, 0.5957], ["O", 0.404, 0.3272, 0.1679], ["O", 0.6517, 0.8358, 0.905], ["O", 0.4006, 0.4238, 0.516], ["Hf", 0.4825, 0.2032, 0.2716], ["O", 0.9255, 0.1797, 0.9197], ["Hf", 0.4198, 0.7382, 0.4836], ["O", 0.2059, 0.009, 0.0926], ["Be", 0.3891, 0.509, 0.6496], ["Be", 0.044, 0.0444, 0.4161], ["Hf", 0.3375, 0.6554, 0.1646], ["O", 0.6941, 0.7223, 0.2602], ["Hf", 0.6907, 0.171, 0.5073], ["Hf", 0.0207, 0.8332, 0.6472], ["O", 0.2358, 0.7505, 0.0096], ["Be", 0.4378, 0.9211, 0.2275], ["O", 0.6924, 0.6686, 0.7464], ["O", 0.7834, 0.2561, 0.3631], ["O", 0.0202, 0.6839, 0.0504], ["O", 0.0406, 0.8802, 0.2047], ["O", 0.0113, 0.9908, 0.5398], ["O", 0.9519, 0.1117, 0.3428], ["O", 0.0326, 0.107, 0.7331], ["Hf", 0.3573, 0.9362, 0.7515], ["O", 0.3218, 0.834, 0.2025], ["Be", 0.1396, 0.0357, 0.7838], ["Be", 0.1631, 0.5844, 0.569], ["Be", 0.0215, 0.6592, 0.185], ["Be", 0.2244, 0.0763, 0.2281], ["O", 0.2601, 0.844, 0.4674], ["O", 0.3938, 0.7562, 0.8078], ["O", 0.1718, 0.0168, 0.36], ["Be", 0.2691, 0.8781, 0.0743], ["Be", 0.3522, 0.5124, 0.4037], ["O", 0.476, 0.8913, 0.3679], ["Be", 0.1434, 0.6357, 0.9976], ["O", 0.6403, 0.4303, 0.5796], ["O", 0.1299, 0.5502, 0.884], ["Be", 0.0733, 0.9581, 0.0954], ["O", 0.5522, 0.1914, 0.6334], ["O", 0.4774, 0.6239, 0.6179], ["O", 0.4254, 0.6127, 0.3204], ["Be", 0.0865, 0.387, 0.4582], ["Hf", 0.1241, 0.8208, 0.3496], ["O", 0.6247, 0.0827, 0.3401], ["Be", 0.9624, 0.1007, 0.6141], ["O", 0.2677, 0.6148, 0.4732], ["O", 0.5086, 0.0282, 0.802], ["Hf", 0.7923, 0.11, 0.2282], ["O", 0.459, 0.6917, 0.0246], ["O", 0.8735, 0.8271, 0.7443], ["Hf", 0.6772, 0.6013, 0.5761], ["O", 0.5747, 0.3139, 0.3921], ["Be", 0.7715, 0.5969, 0.3027], ["Hf", 0.2174, 0.3573, 0.1393], ["Hf", 0.5865, 0.0163, 0.9728], ["O", 0.2401, 0.501, 0.6762], ["Be", 0.2951, 0.3231, 0.4625], ["O", 0.0622, 0.5317, 0.4664], ["O", 0.2893, 0.2974, 0.9786], ["Be", 0.1704, 0.5565, 0.3713], ["Be", 0.1048, 0.4171, 0.9097], ["O", 0.0094, 0.3209, 0.3688], ["O", 0.5228, 0.3456, 0.9562], ["O", 0.5568, 0.9086, 0.1324], ["Be", 0.751, 0.7915, 0.7991], ["O", 0.1594, 0.2039, 0.2176], ["O", 0.9218, 0.2165, 0.154], ["O", 0.2456, 0.4326, 0.3355], ["O", 0.7146, 0.4748, 0.2353], ["Be", 0.1643, 0.5873, 0.76]]}, "structure_after_r2scan": {"lattice_angstrom": [[10.853, -0.047, -0.068], [-0.047, 11.14, 0.023], [-0.068, 0.023, 10.963]], "sites_fractional": [["O", 0.6464, 0.582, 0.993], ["O", 0.6495, 0.2554, 0.1787], ["O", 0.1188, 0.3152, 0.8037], ["O", 0.0582, 0.3682, 0.0321], ["Be", 0.5907, 0.1287, 0.7533], ["O", 0.7612, 0.053, 0.0515], ["Be", 0.9568, 0.8124, 0.0529], ["O", 0.7084, 0.0046, 0.5458], ["Be", 0.3582, 0.7768, 0.9431], ["O", 0.4501, 0.4917, 0.7895], ["O", 0.1492, 0.6528, 0.2621], ["O", 0.804, 0.924, 0.2916], ["Be", 0.9454, 0.6295, 0.4235], ["O", 0.3229, 0.0801, 0.6243], ["Be", 0.4349, 0.3674, 0.8429], ["O", 0.446, 0.1248, 0.0321], ["Be", 0.937, 0.2903, 0.0352], ["Be", 0.425, 0.2675, 0.0289], ["Be", 0.019, 0.2118, 0.8175], ["Be", 0.4029, 0.1915, 0.657], ["Hf", 0.531, 0.6415, 0.8404], ["Hf", 0.6605, 0.4123, 0.0642], ["Be", 0.8892, 0.0521, 0.9792], ["Be", 0.5379, 0.3855, 0.5063], ["O", 0.3753, 0.0507, 0.2587], ["Be", 0.8257, 0.7875, 0.2348], ["Hf", 0.3417, 0.0089, 0.4563], ["O", 0.2355, 0.5328, 0.0866], ["Be", 0.0248, 0.22, 0.2617], ["O", 0.8009, 0.348, 0.9803], ["O", 0.2425, 0.0946, 0.8636], ["Be", 0.6927, 0.3452, 0.3016], ["O", 0.9815, 0.9494, 0.9848], ["O", 0.8758, 0.1976, 0.563], ["Hf", 0.647, 0.7506, 0.0842], ["O", 0.3643, 0.2029, 0.423], ["Be", 0.3149, 0.0535, 0.9875], ["Be", 0.2505, 0.2381, 0.8527], ["O", 0.1651, 0.9072, 0.7425], ["O", 0.6182, 0.7484, 0.4917], ["O", 0.8086, 0.591, 0.4552], ["O", 0.1086, 0.674, 0.6646], ["Be", 0.9151, 0.2385, 0.4238], ["Be", 0.785, 0.2287, 0.9075], ["O", 0.3702, 0.9197, 0.9614], ["O", 0.6836, 0.1521, 0.8533], ["O", 0.9118, 0.6576, 0.2737], ["O", 0.8208, 0.7966, 0.0901], ["O", 0.348, 0.286, 0.7482], ["O", 0.0039, 0.7633, 0.4631], ["O", 0.1789, 0.3209, 0.5452], ["Be", 0.209, 0.358, 0.6802], ["Hf", 0.6646, 0.9017, 0.406], ["O", 0.4327, 0.8861, 0.5949], ["O", 0.4075, 0.3244, 0.1667], ["O", 0.6523, 0.8353, 0.9047], ["O", 0.4025, 0.4246, 0.5149], ["Hf", 0.4838, 0.2017, 0.274], ["O", 0.9233, 0.1834, 0.9193], ["Hf", 0.4219, 0.7385, 0.4832], ["O", 0.2086, 0.0102, 0.0913], ["Be", 0.3901, 0.5089, 0.6494], ["Be", 0.0441, 0.0408, 0.4162], ["Hf", 0.3359, 0.6562, 0.1635], ["O", 0.6918, 0.7179, 0.2617], ["Hf", 0.6931, 0.1776, 0.5107], ["Hf", 0.0216, 0.8316, 0.6434], ["O", 0.2319, 0.7519, 0.0087], ["Be", 0.4385, 0.92, 0.229], ["O", 0.6939, 0.666, 0.7523], ["O", 0.7859, 0.2562, 0.3638], ["O", 0.0153, 0.6797, 0.0502], ["O", 0.0391, 0.8743, 0.188], ["O", 0.0118, 0.9907, 0.5403], ["O", 0.9541, 0.1127, 0.3439], ["O", 0.0297, 0.1052, 0.7359], ["Hf", 0.3562, 0.9338, 0.7507], ["O", 0.3169, 0.8339, 0.2053], ["Be", 0.1357, 0.0333, 0.7889], ["Be", 0.164, 0.5846, 0.5668], ["Be", 0.0174, 0.6481, 0.1829], ["Be", 0.2263, 0.0768, 0.2269], ["O", 0.2588, 0.8416, 0.4644], ["O", 0.3909, 0.755, 0.8064], ["O", 0.1693, 0.0121, 0.3548], ["Be", 0.2676, 0.8778, 0.0741], ["Be", 0.3556, 0.5135, 0.4023], ["O", 0.4782, 0.8906, 0.3691], ["Be", 0.1379, 0.6368, 0.9937], ["O", 0.6434, 0.4316, 0.5828], ["O", 0.1263, 0.5499, 0.8813], ["Be", 0.0739, 0.9657, 0.0884], ["O", 0.5496, 0.1941, 0.6341], ["O", 0.4788, 0.6226, 0.6167], ["O", 0.4287, 0.6136, 0.3189], ["Be", 0.0873, 0.3874, 0.4561], ["Hf", 0.1261, 0.8189, 0.3389], ["O", 0.6261, 0.0839, 0.3441], ["Be", 0.9624, 0.0985, 0.6145], ["O", 0.2699, 0.6142, 0.4708], ["O", 0.5072, 0.0285, 0.8008], ["Hf", 0.7928, 0.1097, 0.23], ["O", 0.457, 0.6944, 0.0238], ["O", 0.8715, 0.826, 0.7364], ["Hf", 0.6789, 0.602, 0.581], ["O", 0.5766, 0.3132, 0.3948], ["Be", 0.7684, 0.5947, 0.3048], ["Hf", 0.2202, 0.3585, 0.139], ["Hf", 0.5855, 0.0141, 0.9724], ["O", 0.2394, 0.501, 0.6742], ["Be", 0.2974, 0.3224, 0.4632], ["O", 0.0624, 0.5307, 0.4643], ["O", 0.2914, 0.3009, 0.9745], ["Be", 0.1709, 0.5559, 0.3692], ["Be", 0.1031, 0.4175, 0.908], ["O", 0.0124, 0.3214, 0.3635], ["O", 0.5237, 0.3439, 0.955], ["O", 0.555, 0.9075, 0.1329], ["Be", 0.752, 0.79, 0.8009], ["O", 0.1635, 0.2035, 0.2157], ["O", 0.9232, 0.2136, 0.1524], ["O", 0.247, 0.435, 0.332], ["O", 0.714, 0.4728, 0.2388], ["Be", 0.1641, 0.5865, 0.7577]]}, "run_times": ["r²SCAN and HSE06 on the channel's crystal in our DFT code (8 atoms): 8 s on 16 vCPUs (Intel Xeon).", "melt, quench and vibrations of the glass with PET-MAD, 6 runs (124 atoms): 1,548 to 3,564 s each on 4 vCPUs (AMD EPYC, Intel Xeon).", "r²SCAN relaxation of the glass in our DFT code, 6 runs (124 atoms): 141 to 421 s each on 16 vCPUs (AMD EPYC, Intel Xeon).", "levels of the glass in our DFT code, once with HSE06 and twice with dielectric-dependent PBE0, 6 runs (124 atoms): 295 to 444 s each on 16 vCPUs (AMD EPYC).", "melt and quench of the insulator on the channel with PET-MAD, 10 runs (295 atoms): 850 to 1,586 s each on 16 vCPUs (AMD EPYC, Intel Xeon).", "r²SCAN relaxation of the stack in our DFT code, 10 runs (391 atoms): 220 to 431 s each on 16 vCPUs (AMD EPYC, Intel Xeon)."]}